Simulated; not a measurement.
{"formula": "Cu3MgFe2O8", "space_group": "R-3m", "property": "relaxed structure and formation energy", "method": {"name": "r²SCAN+U (U = 3 eV on Cu and 2.5 eV on Fe)", "program": "dft", "known_error": "On oxides, oxysalts and halides of mono- and divalent Cu in our tests, each left out of the fit of its elements' energies, it missed measured formation enthalpies by 0.02 eV per atom on average. Its competing phases and elements may have used one too. Put on one zero, their energies agreed within 0.13 meV per atom in nine of ten, but about one magnetic run in fifty ended in another state."}, "notes": ["A learned potential took the relaxation's first steps, and DFT finished it. No distortion of lower symmetry was looked for, except any that an order of spins or orbitals brings, so the crystal may be unstable against one.", "The hull is built from a list of measured and predicted phases of these elements, in the same method. Most of those were relaxed by a learned potential and then loosely by DFT, which in a few left the potential's cell as it was.", "The energies of the metals with a U, and of O₂, F₂ and Cl₂, each have a shift that is fitted to measured formation enthalpies.", "The states at the Fermi level are averaged over about 0.1 eV.", "A label such as O1 counts that element's sites, in the structure's order.", "The formation energy is relative to Cu's fitted energy, hcp Mg, Fe's fitted energy and O₂'s fitted energy.", "Our list of phases has no other structure of this formula, so none was compared.", "r²SCAN+U can choose the wrong magnetic order, or give one to a crystal that really has none."], "caution": "Some of these results are doubtful; see the notes after them.", "values": {"formation_energy_eV_per_atom": -1.344, "energy_above_hull_meV_per_atom": 60, "band_gap_eV": 0.0, "states_at_fermi_level_per_eV_per_atom": 0.24, "unenhanced_sommerfeld_coefficient_mJ_per_K2_per_mol_of_atoms": 0.57, "density_g_per_cm3": 5.29, "volume_Å3_per_atom": 10.19, "magnetic_order": "ferrimagnetic", "kind_of_order_is_decided_in_this_method": true, "net_moment_μB_per_formula_unit": 5.0, "dimensions_of_bonding": 3, "is_polar": false, "nearest_neighbours_Å": {"Fe–O": 1.88, "Cu–O": 1.99, "Mg–O": 2.05}, "neighbours": {"Cu": "6 O (4 at 1.99 and 2 at 2.07 Å) [CuO₆ octahedron]", "Mg": "6 O at 2.05 Å [MgO₆ octahedron, angles 85 to 95°]", "Fe": "4 O at 1.88 Å [FeO₄ tetrahedron]", "O1": "1 Fe at 1.88 Å and 3 Cu at 2.07 Å", "O2": "1 Fe at 1.88 Å, 2 Cu at 1.99 Å and 1 Mg at 2.05 Å"}, "shortest_distances_of_other_pairs_Å": {"Cu–Mg": 2.93, "Cu–Cu": 2.93, "Cu–Fe": 3.4, "Fe–Fe": 3.43, "Mg–Fe": 3.45}, "lowest_mixture_of_other_formulas": [{"formula": "MgFe2O4", "space_group": "P4_122", "share_of_atoms": 0.5, "formation_energy_eV_per_atom": -2.111, "structure_is_from": "the Materials Project"}, {"formula": "CuO", "space_group": "C2/c", "share_of_atoms": 0.429, "formation_energy_eV_per_atom": -0.813, "structure_is_from": "the Materials Project"}, {"formula": "O2", "share_of_atoms": 0.071}], "energy_above_that_mixture_meV_per_atom": 60}, "structure": {"cell": {"a": 5.868, "c": 14.35}, "sites": [["Cu", "9d", 0.5, 0, 0.5], ["Mg", "3a", 0, 0, 0], ["Fe", "6c", 0, 0, 0.3804], ["O", "6c", 0, 0, 0.2496], ["O", "18h", 0.1579, 0.8421, 0.0891]], "relaxed_in": "r²SCAN+U (U = 3 eV on Cu and 2.5 eV on Fe)", "before_relaxation": {"source": "a calculated one, made by putting other elements into a structure from the Materials Project or the Crystallography Open Database and relaxing it with the learned potential PET-OMat", "space_group": "R-3m", "cell": {"a": 5.952, "c": 14.519}, "sites": [["Cu", "9d", 0.5, 0, 0.5], ["Mg", "3a", 0, 0, 0], ["Fe", "6c", 0, 0, 0.3791], ["O", "6c", 0, 0, 0.2458], ["O", "18h", 0.1579, 0.8421, 0.0881]]}}, "notes_on_the_results": {"notes": ["Occupations of the d shells' natural orbitals, out of 1 for each spin, with U = 3 eV on Cu and 2.5 eV on Fe: Cu, majority 1.00 × 3, 0.99 × 2 and minority 1.00 × 3, 0.72, 0.48; Fe, majority 0.99 × 2, 0.98 × 3 and minority 0.21 × 3, 0.13 × 2.", "The electrons with a U may settle in several states, and this is the lowest that a search found in this cell.", "The crystal comes out as a metal with its U, which suits insulators: a U favours moments, and an order of charges or orbitals that would open a gap can be missed."]}, "run_times": {"relaxation_and_ground_state": ["The learned potential PET-OMat, first guess at the structure, which DFT may not use (14 atoms): 6 s on 4 vCPUs (AMD EPYC).", "r²SCAN+U single point, 9 runs (14 atoms): from 5 s (4×4×4 k-mesh, spin-polarised) to 29 s (6×6×6 k-mesh, spin-polarised, light settings) on 4 vCPUs (AMD EPYC), summing to 2.3 min.", "r²SCAN+U single point, 9 runs (spin-polarised): from 8 s to 30 s (both of those: 28 atoms, 108 k-points, light settings) on 16 vCPUs (AMD EPYC), summing to 2.4 min.", "r²SCAN+U search for the lowest filling of the orbitals, 2 runs (14 atoms, 16 k-points, spin-polarised, light settings): 8 to 29 s each on 4 vCPUs (AMD EPYC).", "r²SCAN+U relaxation (14 atoms, 7×7×7 k-mesh, spin-polarised, 5 steps): 33 s on 4 vCPUs (Intel Xeon 6975P-C).", "r²SCAN+U relaxation, 2 runs (14 atoms, 7×7×7 k-mesh): 11 s (8 steps) and 17 s (spin-polarised, 6 steps) on 16 vCPUs (AMD EPYC).", "r²SCAN+U single point with band energies, 2 runs (14 atoms, 676 k-points, spin-polarised): 15 s (bands at 14 k-points) and 22 s (bands at 162 k-points) on 16 vCPUs (AMD EPYC).", "Together these used 71 vCPU-minutes."]}}